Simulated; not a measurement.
{"formula": "Sr2Sn2AsP", "space_group": "P4mm", "property": "phonon-limited electrical resistivity", "method": {"name": "Harmonic phonons and their coupling to the electrons by linear response in PBEsol, with spin–orbit coupling, and then the Boltzmann equation, whose result our own script scales to the converged plasma energy", "program": "dft", "known_error": "In our tests on 16 heavy metals it gave 0.6 to 1.3 times the measured resistivities, and typically 0.85 times."}, "notes": ["As and P are ordered here on sites with like surroundings, over which a real sample may mix them at random. The resistivity is the ordered model's. Scattering by disorder is left out, and can far outweigh the phonons', so the disordered alloy's may be many times higher.", "The mesh of phonons stands for a supercell 12 Å wide. The electrons' smearing of 0.4 eV, with which the phonons were calculated, can hide a weak charge-density wave. For the sums over the Fermi surface, the phonons and their coupling were interpolated onto a much denser mesh.", "The resistivity that is given without an axis is the inverse of the conductivity's mean over directions, the mean free path is a mean too, and the plasma energy a root mean square.", "In our tests on 19 superconductors, which were without spin–orbit coupling, λ in PBEsol missed the value inferred from experiment by a factor of 1.4 on average.", "It's in PBEsol since we don't run r²SCAN's linear response with spin–orbit coupling."], "caution": "Some of these results are doubtful; see the notes after them.", "structure": {"cell": {"a": 4.392, "c": 9.026}, "sites": [["Sr", "1a", 0, 0, 0], ["Sr", "1b", 0.5, 0.5, 0.3376], ["Sn", "1a", 0, 0, 0.6244], ["Sn", "1b", 0.5, 0.5, 0.7243], ["As", "1a", 0, 0, 0.3429], ["P", "1b", 0.5, 0.5, 0.9972]], "relaxed_in": "r²SCAN+rVV10", "starting_structure": "a calculated one from the Open Quantum Materials Database"}, "values": {"resistivity_300K_microohm_cm": 39, "resistivity_by_axis_300K_microohm_cm": {"a": 30, "c": 120}, "resistivity_rise_300K_percent_per_K": 0.34, "resistivity_77K_microohm_cm": 8.5, "resistivity_of_8nm_wire_along_best_of_three_axes_300K_microohm_cm": 57, "current_weighted_mean_free_path_300K_nm": 7.0, "drude_lifetime_300K_fs": 7.8, "electronic_thermal_conductivity_by_wiedemann_franz_300K_W_per_m_K": 19, "plasma_energy_eV": 4.0, "plasma_energy_by_axis_eV": {"a": 4.7, "c": 2.1}, "root_mean_square_fermi_speed_1e6_m_per_s": 0.79, "states_of_both_spins_at_fermi_level_per_eV_per_atom": 0.28, "electron_phonon_coupling_lambda": 0.48, "transport_electron_phonon_coupling": 0.54, "phonon_energy_below_which_half_of_the_transport_coupling_lies_meV": 8.6, "phonon_energy_below_which_half_of_the_resistivity_at_77K_lies_meV": 8.3}, "ground_state": {"method": "r²SCAN+rVV10", "program": "dft", "energy_above_hull_meV_per_atom": 3, "magnetic_order": "none"}, "notes_on_the_results": {"notes": ["The values aren't for the structure given, but for the one to which it relaxes again in PBEsol without dispersion forces or spin–orbit coupling, where its volume is 2.0% smaller.", "In μΩ cm, the resistivity is 1207 times the transport coupling, λ_tr, over the square of the plasma energy in eV, times 0.98 for how fully 300 K excites the phonons, and times 0.97 for the rest: the current favours the states that scatter least, and the bands change within kT of the Fermi level. The rise with temperature and the value at 77 K are by Ziman's formula, which at 77 K lay 10 to 80% above the full Boltzmann equation in our tests.", "The wire is a square one along a, the best of three directions at right angles, whose walls scatter every electron diffusely. Wires in other directions may differ: in our two tests on cubic metals, they gave up to 7% more in NiAl, and about twice as much in ReO₃.", "The mean free path isn't scaled to the converged plasma energy, and its convergence with the mesh for the Fermi surface wasn't checked. With an eighth of the points on the mesh for the Fermi surface, the resistivity comes out 4% lower, and changes by up to 5% along single directions, and the wire's differs by 2%. The full mesh's density of states is within 3% of the converged one. The phonons' own mesh wasn't refined. At q = (0, 0, 0.5), q = (0.5, 0, 0.5) and q = (0.5, 0.5, 0.5) in the reciprocal axes of the cell that is given, where a distortion would double the primitive cell, the phonons are merely interpolated, so an instability there could be missed."]}, "run_times": {"this_property": ["PBEsol single point, 2 runs (6 atoms): 10 s (64 k-points) and 23 s (512 k-points) on 4 vCPUs (Intel Xeon).", "PBEsol relaxation (6 atoms, 216 k-points, 6 steps): 31 s on 4 vCPUs (Intel Xeon).", "PBEsol+SOC DFPT electron–phonon coupling with its ground state, Boltzmann resistivity and Eliashberg equations (6 atoms, 216 k-points, 8-point q-mesh, 4,096-point fine k- and q-mesh): 38 min on 60 vCPUs (Intel Xeon).", "Together these used 38 vCPU-hours."]}}